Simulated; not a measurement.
{"formula": "Rb2Na2P2Se6", "space_group": "C2/m", "property": "relaxed structure and formation energy", "method": {"name": "r²SCAN+rVV10", "program": "dft"}, "notes": ["A learned potential took the relaxation's first steps, and DFT finished it. No distortion of lower symmetry was looked for, except any that an order of spins or orbitals brings, so the crystal may be unstable against one.", "The hull is built from a list of measured and predicted phases of these elements, in the same method. Most of those were relaxed by a learned potential and then loosely by DFT, which in a few left the potential's cell as it was.", "A label such as Se1 counts that element's sites, in the structure's order.", "The formation energy is relative to bcc Rb, bcc Na, black P (measured enthalpies usually start from red P or else from white P, which lies higher) and trigonal Se.", "Our list of phases has no other structure of this formula, so none was compared.", "The gap in r²SCAN+rVV10 is typically 20 to 30% too narrow, by our tests."], "values": {"formation_energy_eV_per_atom": -0.897, "energy_above_hull_meV_per_atom": 14, "cohesive_energy_eV_per_atom": 3.17, "band_gap_eV": 2.36, "gap_is_direct": false, "least_direct_gap_eV": 2.58, "density_g_per_cm3": 3.49, "volume_Å3_per_atom": 29.86, "magnetic_order": "none", "dimensions_of_bonding": 3, "is_polar": false, "nearest_neighbours_Å": {"P–Se": 2.19, "Na–Se": 2.99, "Rb–Se": 3.41}, "neighbours": {"Rb": "6 Se (2 at 3.41, 2 at 3.42 and 2 at 3.46 Å)", "Na": "6 Se (2 at 2.99, 2 at 3.01 and 2 at 3.02 Å) [NaSe₆ octahedron, angles 85 to 96°]", "P": "3 Se at 2.19 Å and 1 P at 2.29 Å", "Se1": "1 P at 2.19 Å, 2 Na at 3.02 Å and 2 Rb at 3.41 Å", "Se2": "1 P at 2.19 Å, 2 Na at 2.99 and 3.01 Å and 2 Rb at 3.42 and 3.46 Å"}, "shortest_distances_of_other_pairs_Å": {"Rb–Rb": 3.87}, "lowest_mixture_of_other_formulas": [{"formula": "Rb4P2Se6", "space_group": "P2_1/c", "share_of_atoms": 0.5, "formation_energy_eV_per_atom": -0.981, "structure_is_by_analogy": true}, {"formula": "Na4P2Se6", "space_group": "C2/m", "share_of_atoms": 0.5, "formation_energy_eV_per_atom": -0.842, "structure_is_by_analogy": true}], "energy_above_that_mixture_meV_per_atom": 14}, "structure": {"cell": {"a": 7.009, "b": 12.091, "c": 8.838, "beta": 106.9}, "sites": [["Rb", "4g", 0, 0.1819, 0], ["Na", "4h", 0, 0.3334, 0.5], ["P", "4i", 0.0499, 0, 0.6353], ["Se", "4i", 0.2242, 0, 0.2924], ["Se", "8j", 0.2277, 0.1501, 0.7044]], "relaxed_in": "r²SCAN+rVV10", "before_relaxation": {"source": "a calculated one, made by putting other elements into a structure from the Materials Project or the Crystallography Open Database and relaxing it with the learned potential PET-OMat", "space_group": "C2/m", "cell": {"a": 7.294, "b": 12.211, "c": 8.985, "beta": 105.82}, "sites": [["Rb", "4g", 0, 0.1829, 0], ["Na", "4h", 0, 0.335, 0.5], ["P", "4i", 0.0476, 0, 0.6342], ["Se", "4i", 0.2178, 0, 0.2905], ["Se", "8j", 0.2188, 0.1502, 0.7011]]}}, "notes_on_the_results": {"notes": ["Through its 6 Se, Na shares edges with 3 Na, and corners with 6 P. Through its 3 Se, P shares corners with 6 Na. That count leaves out Rb.", "No moments survive from a start with parallel spins.", "The band gap is indirect, from a point near k = (0.29, 1, −0.13) to the zone-boundary point k = (0, 0, 0.5). The least direct gap lies at a point near k = (0.33, 1, 0.02). Here k is in the reciprocal axes of the conventional cell."], "on_the_method": {"known_error": "On compounds with a large volume per atom in our tests, it missed measured formation enthalpies by 0.06 eV per atom and volumes by 1.7% on average. Its competing phases and elements may have used any of our builds. Put on one zero, their energies agreed within 0.13 meV per atom in nine of ten, but about one magnetic run in fifty ended in another state."}}, "run_times": {"relaxation_and_ground_state": ["The learned potential PET-MAD, first guess at the structure, which DFT may not use (12 atoms): 11 s on 4 vCPUs (Intel Xeon).", "r²SCAN+rVV10 single point (12 atoms, 30 k-points, spin-polarised): 21 s on 4 vCPUs (Intel Xeon).", "r²SCAN+rVV10 single point (12 atoms, 108 k-points): 9 s on 16 vCPUs (Intel Xeon).", "r²SCAN+rVV10 relaxation (12 atoms, 30 k-points, 6 steps): 6 s on 16 vCPUs (AMD EPYC).", "r²SCAN+rVV10 single point with band energies, 2 runs (12 atoms, 24 k-points): 15 s (bands at 77 k-points) and 17 s (bands at 41 k-points) on 16 vCPUs (Intel Xeon).", "Together these used 15 vCPU-minutes."]}}